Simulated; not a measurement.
{"formula": "CsCdH", "space_group": "Cmcm", "property": "orbital make-up of the electronic states", "method": {"name": "r²SCAN+rVV10, with Löwdin's projections of the states", "program": "our DFT code", "known_error": "In our tests on 61 crystals, our DFT code and VASP agreed within 0.05 eV on a centre and 1 point on a share nine times in ten, but another choice of orbitals often changes a share by 10 to 60% of itself, and typically moves a centre by 0.1 eV, or by 0.3 for an early metal's d and 0.7 for a metal's p."}, "notes": ["Our DFT code projects the states on free atoms' orbitals, made orthogonal by Löwdin's method, and our own script averages over energy, so counts and shares are approximate.", "A shell's centre is the mean energy of the middle 80% of its filled states, over all its element's atoms, and its marks are the means around their 10% and 90% points. Its count includes its share of the bonds, so a formally empty shell has one too.", "In our tests against measurement (in arXiv:1505.05245 and arXiv:2007.11150), r²SCAN put the d states of Zn and Cd 1.6 to 3.2 eV too high.", "Energies are from the Fermi level, and states are counted down to −12 eV, or −17 for Cs 5p and Cd 4d. A shell may have gaps between its marks, so its centre is a mean and needn't be a level. Weight in a distant band can pull a mark far out, and the centre too.", "Densities of states are of both spins, and are converged to about 5%, except beside narrow peaks and in dips. Those at the Fermi level are averaged over about 0.1 eV, so beside a steep edge they take in its tail.", "The empty d shell of Cs isn't projected on, though those of Ca, Sr and Ba are. So the other atoms' figures take in part of that weight, and can read up to about a fifth higher than they would beside one of those three.", "These states are calculated without spin–orbit coupling, which would split Cs 5p."], "caution": "Some of these results are doubtful; see the notes after them.", "structure": {"cell": {"a": 4.049, "b": 16.896, "c": 5.031}, "sites": [["Cs", "4c", 0, 0.1583, 0.25], ["Cd", "4c", 0, 0.4637, 0.25], ["H", "4c", 0, 0.3487, 0.25]], "relaxed_in": "r²SCAN+rVV10", "starting_structure": "a calculated one from the Alexandria database"}, "values": {"filled_shells": {"Cs 5p": {"electrons_per_atom": 6.0, "centre_eV": -10.58, "lower_mark_eV": -11.0, "upper_mark_eV": -10.2}, "Cd 4d": {"electrons_per_atom": 10.0, "centre_eV": -9.2, "lower_mark_eV": -9.7, "upper_mark_eV": -8.8}, "H 1s": {"electrons_per_atom": 1.6, "centre_eV": -3.84, "lower_mark_eV": -6.8, "upper_mark_eV": -2.2}}, "states_at_the_fermi_level_per_eV_per_atom": 0.17, "mean_states_per_eV_per_atom_in_ranges_from_the_fermi_level": {"−1.5 to 0 eV": 0.15, "−0.3 to 0 eV": 0.18, "0 to 0.3 eV": 0.2, "0 to 1.5 eV": 0.34}, "shares_at_the_fermi_level_percent": {"H 1s": 2, "the rest": 98}, "states_at_the_fermi_level_per_eV_per_atom_of_its_element": {"Cd 4d": 0.001, "H 1s": 0.011}}, "ground_state": {"method": "r²SCAN+rVV10", "program": "our DFT code", "energy_above_hull_meV_per_atom": 77, "magnetic_order": "none"}, "notes_on_the_results": {"notes": ["Within 1.5 eV of the Fermi level the density of states, per eV and atom and averaged over about 0.1 eV, is highest (0.66) at the upper end of that range. Within 1.5 eV of the Fermi level it is lowest (0.10) at −1.30 eV.", "The rest of the states lies in shells that aren't named, such as most elements' outer s, or in no orbital, as between the atoms. At the Fermi level it is so large that the named shells are a poor description. Most metals' empty p shells aren't projected on, so their neighbours' counts and shares take in part of that weight."]}, "run_times": {"this_property": ["Our DFT code, r²SCAN+rVV10 single point with density of states (6 atoms, 567 k-points, 3,757-point k-mesh for the density of states): 38 s on 16 vCPUs (Intel Xeon)."]}}